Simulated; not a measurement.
{"formula": "TaV2O6", "space_group": "Amm2", "property": "core-level binding energy in X-ray photoemission", "of": {"line": "O 1s"}, "method": {"name": "HSE06 without the valence electrons' spin–orbit coupling, with a core electron taken out of one atom in a supercell of 72 atoms, and the valence electrons relaxed (ΔSCF)", "program": "dft", "known_error": "In our tests without moments, this calculation in HSE06 missed 25 measured lines of B to Ti by 0.45 eV on average, mostly on the low side."}, "notes": ["The spins were started in the crystal's ferromagnetic order, but without its U.", "Counted from the valence band's top, an energy tells as much of that top as of the atom's charge, and a spectrum that is counted from the Fermi level would lie higher.", "The sites of O are numbered as the structure lists them, and a value without a site is the mean over its atoms.", "The energies are the calculation's own, with no measured line to set their scale. In the supercell, the DFT code's search for a lower state of the electrons was off. Satellites, vibrations and surfaces are left out.", "The remaining notes are on the crystal's structure and ground state.", "In our tests on oxides, the gap in r²SCAN with a U missed measured ones by 0.5 eV on average, and was about as often too wide as too narrow.", "r²SCAN+U can choose the wrong magnetic order, or give one to a crystal that really has none.", "With a U, an order of the d orbitals can distort a crystal far more than it really does."], "structure": {"cell": {"a": 9.049, "b": 6.5, "c": 6.526}, "sites": [["Ta", "2a", 0, 0, 0], ["Ta", "2b", 0.5, 0, 0.4671], ["V", "4c", 0.1658, 0, 0.4961], ["V", "4c", 0.3328, 0, 0.9718], ["O", "2a", 0, 0, 0.2915], ["O", "2a", 0, 0, 0.684], ["O", "4c", 0.3346, 0, 0.2878], ["O", "4c", 0.3391, 0, 0.697], ["O", "4e", 0.5, 0.195, 0.9948], ["O", "8f", 0.1686, 0.1967, 0.9867]], "relaxed_in": "r²SCAN+U (U = 1 eV on V)", "starting_structure": "a calculated one from the Alexandria database"}, "values": {"binding_energy_from_the_valence_band_top_eV": 528.33, "binding_energy_from_the_valence_band_top_by_site_eV": {"O1": 528.01, "O2": 527.72, "O3": 528.51, "O4": 528.57, "O5": 528.43, "O6": 528.3}, "counted_from": "the valence band's top"}, "ground_state": {"method": "r²SCAN+U", "program": "dft", "energy_above_hull_meV_per_atom": 7, "magnetic_order": "ferromagnetic"}, "notes_on_the_results": {"notes": ["The same calculation in plain r²SCAN gives a mean of 529.81 eV. Part of that difference is the core's own, and alike in all of the element's crystals.", "The hole leaves the supercell charged. The DFT code adds 0.20 eV for its periodic images, with the electrons' permittivity of 10.0 to 13.1 that it gives in PBEsol+U.", "The remaining notes are on the crystal's structure and ground state.", "The crystal's relaxation began in space group P4_2/mnm with 18 atoms in the primitive cell, and didn't keep that symmetry."]}, "run_times": {"this_property": ["HSE06 single point (18 atoms, 64 k-points, spin-polarised): 4.5 min on 16 vCPUs (Intel Xeon).", "PBEsol+U DFPT permittivity and Born charges with their ground state (18 atoms, 192 k-points, further k-points of its own for the field's response, spin-polarised): 2.2 min on 16 vCPUs (AMD EPYC).", "pydefect, image-charge correction: 2 s on 4 vCPUs (AMD EPYC).", "HSE06 ΔSCF core-level binding energy from a ground state and a core-hole run, 6 runs (72 atoms, 16 k-points, spin-polarised): 1.9 to 3.9 h each on 32 vCPUs, summing to 17 h.", "r²SCAN+U single point (18 atoms, 64 k-points, spin-polarised): 21 s on 4 vCPUs (AMD EPYC).", "r²SCAN single point (18 atoms, 64 k-points, spin-polarised): 39 s on 4 vCPUs (AMD EPYC).", "r²SCAN ΔSCF core-level binding energy from a ground state and a core-hole run, 6 runs (72 atoms, 16 k-points, spin-polarised): 3.1 to 6.1 min each on 16 vCPUs (AMD EPYC), summing to 24 min.", "Together these used 548 vCPU-hours."]}}